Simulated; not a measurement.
{"material": "amorphous SiO₂/largely crystalline HfO₂ with an oxide layer of 75% Nd and 25% Sr", "family": "dipole layers between amorphous silica and largely crystalline hafnia", "design": {"dopant": "Nd", "codopant": "Sr", "share": 25}, "added_cations_1e14_per_cm2": {"Nd": 5.44, "Sr": 1.81}, "method": "Learned potentials made this structure. NEP89 quenched the two films, and PET-MAD relaxed them, and then, with every mass set to 25 u, melted the middle of the stack at 5000 K, held it at 3200 K for 4.5 ps, cooled it to 1400 K in 9 ps and then to 100 K, and relaxed it. r²SCAN in our DFT code at 500 eV (PAW, Γ point, dipole correction) then relaxed it for up to 12 steps, towards 0.12 eV/Å. Atoms tagged 0 stayed where the potentials put them, and those tagged 2 moved as one body. The undoped stacks' and crystalline oxides' values were calculated beforehand in our DFT code, with the same PAW files. A threshold shift is the vacuum step of a blank, which is the same stack with a layer of HfO₂, less this stack's. The learned potential is poor for open 4f shells, so it melted La in place of Nd, and only the DFT relaxation tells the two apart. There Nd is trivalent, with its 4f electrons held in the core, so their levels are left out of the gap.", "check_against_measurements": "This method missed its check: for six elements, differences between mean shifts were 0.32 V off, where 0.25 was allowed and predicting no change gives 0.44. That supports a large change's direction, and not its size. The other quantities are unchecked. No measured shift was compared for Nd. Measured with Sr alone, in other stacks: the most negative of five caps of unknown dose (Kirsch et al., Applied Physics Letters, 2008), whose shifts were 0.25 to 0.6 V in size (Sivasubramani et al., VLSI Symposium 2007).", "limits": "There is no silicon channel, gate metal or fixed charge, and the layer was put at the interface by hand. The potentials have no explicit long-range electrostatics. PET-MAD's energies favour large dipoles more than r²SCAN's do, so it probably exaggerates differences between layers. The slab's free faces can set its gap. The melt's height is fixed by an assumed volume for each oxide, which the added thickness mostly repeats.", "note": "This is one small glass. Its step scatters from glass to glass by 0.6 to 1.2 V, depending on the layer, so only the mean of many is a prediction. A state's shares are as our DFT code divides it among the atoms, and another division would give other shares.", "caution": "Some of these results are doubtful; see the notes after them.", "zero_of_the_shifts": "The blank only adds HfO₂ to HfO₂, which should shift nothing, yet its vacuum step lies 0.26 ± 0.05 V from that of the stack with no layer, for an unknown cause. So the zero of these shifts is unsure by about that much, and those from the blank were mostly more negative than the measured ones.", "threshold_shift_of_all_cells_V": {"mean": -0.916, "standard_error": 0.079, "cells": 127, "mean_from_the_stack_with_no_layer": -0.652}, "r2SCAN": {"vacuum_step_hafnia_less_silica_eV": -0.647, "slab_gap_eV": 4.01, "highest_filled_state_shares": {"O": 0.95, "Si": 0.0, "Hf": 0.03, "Nd": 0.01, "Sr": 0.01}, "lowest_empty_state_shares": {"O": 0.5, "Si": 0.03, "Hf": 0.33, "Nd": 0.12, "Sr": 0.01}, "threshold_shift_V": -1.207, "largest_force_left_eV_per_angstrom": 0.111, "dopants": {"Nd": {"effective_coordination_number": 5.49, "oxygen_bond_angstrom": 2.401, "share_of_its_oxygens_on_Si": 0.37, "share_of_its_oxygens_on_Hf": 0.67}, "Sr": {"effective_coordination_number": 6.4, "oxygen_bond_angstrom": 2.528, "share_of_its_oxygens_on_Si": 0.69, "share_of_its_oxygens_on_Hf": 0.46}}, "Si_O_Si_bridges": 41, "oxygens_on_one_Si": 14, "O_O_bonds": 0}, "structure_from_the_learned_potentials": {"cell_angstrom": [10.5, 10.5, 29.0], "elements": "O O O O O O O O O O Si O O Si O Si O Si Si Si O O Si O Si Si O O O O O O O O O Si Si Si Si O O O O Si Si Si Si O O O O O O Si O Si Si Si O Si Si O O O Si O O O O O O O Hf O O Hf O O O Hf Hf O Hf O Hf Hf Hf Hf O Hf O O Hf O O O Hf Hf Hf O O O O O O O O O O O O Hf Hf O Hf Hf O O O Hf O O Hf O O O O O Hf O O O O O O Hf O O Hf O O O O Hf O O Nd Nd Nd O Sr O O Nd O O O O O Nd O Sr Nd", "tags": "0000001010011001100101110011100000010111111100110101001010111010101111111112112222111122112121221122222111122212112212111111212121221221221122221111111111111111111", "positions_angstrom": [[5.554, 1.892, 6.05], [6.562, 4.452, 5.541], [10.26, 9.547, 7.487], [0.335, 1.472, 8.606], [4.855, 10.169, 7.414], [3.696, 0.195, 5.073], [2.448, 4.37, 11.419], [0.95, 10.071, 5.16], [1.359, 9.402, 12.773], [6.982, 8.707, 7.515], [5.445, 3.518, 6.344], [3.275, 7.624, 13.35], [4.643, 0.514, 11.161], [2.313, 3.588, 5.977], [0.058, 5.784, 7.753], [3.404, 7.079, 9.213], [2.386, 7.039, 17.517], [0.138, 5.9, 6.138], [1.889, 1.726, 8.209], [4.158, 7.376, 12.078], [4.656, 7.613, 8.319], [1.909, 7.366, 8.649], [5.603, 7.796, 16.405], [8.177, 3.838, 9.338], [2.177, 0.62, 5.534], [10.296, 10.442, 8.816], [3.359, 4.46, 17.213], [2.977, 1.903, 12.475], [10.406, 3.471, 10.94], [8.821, 9.131, 5.456], [3.919, 3.954, 5.886], [5.776, 3.847, 7.934], [0.394, 7.495, 5.788], [2.238, 0.575, 7.142], [6.264, 9.827, 5.274], [5.754, 9.869, 11.201], [7.304, 8.705, 5.902], [3.64, 1.884, 11.014], [0.422, 6.736, 9.005], [9.699, 0.331, 12.075], [8.799, 0.263, 9.525], [6.415, 5.686, 9.897], [3.476, 7.825, 10.663], [3.93, 4.734, 10.838], [7.601, 5.665, 5.984], [6.919, 4.729, 8.738], [8.495, 0.708, 11.057], [5.422, 8.557, 12.163], [7.612, 5.646, 7.606], [3.633, 5.488, 9.431], [9.173, 5.46, 5.537], [8.148, 2.246, 11.378], [2.057, 3.175, 7.525], [10.387, 9.056, 5.944], [0.559, 9.747, 10.126], [5.102, 0.3, 5.93], [3.092, 5.956, 16.58], [5.566, 8.991, 8.28], [9.662, 8.244, 12.142], [0.16, 9.504, 11.735], [8.762, 3.66, 10.832], [7.103, 7.134, 5.447], [4.604, 5.809, 11.899], [1.957, 2.213, 5.111], [0.875, 4.701, 11.442], [1.336, 4.87, 5.628], [6.053, 9.271, 9.76], [8.427, 4.848, 11.864], [4.579, 3.24, 10.765], [9.605, 7.598, 9.272], [2.785, 1.656, 9.61], [7.23, 10.344, 11.669], [6.619, 1.622, 15.851], [1.275, 9.863, 19.753], [1.545, 2.022, 20.343], [1.295, 7.294, 22.394], [1.755, 9.75, 16.971], [0.436, 2.092, 15.399], [8.295, 5.928, 23.87], [10.045, 4.629, 23.499], [4.798, 2.045, 22.397], [4.798, 5.926, 23.866], [10.002, 5.947, 19.826], [3.097, 1.493, 18.177], [3.706, 0.082, 16.875], [8.72, 7.056, 16.412], [6.543, 9.878, 23.496], [6.548, 4.632, 23.497], [5.693, 0.606, 17.399], [6.292, 8.695, 19.727], [6.544, 8.405, 22.104], [8.378, 4.66, 19.916], [1.294, 2.043, 22.398], [0.528, 4.472, 19.074], [1.294, 8.734, 23.919], [8.293, 0.676, 23.874], [5.612, 4.361, 17.167], [9.685, 0.315, 19.687], [10.043, 9.88, 23.497], [3.046, 3.155, 22.113], [10.045, 3.155, 22.111], [8.292, 8.735, 23.916], [4.799, 3.485, 23.923], [5.112, 3.127, 15.655], [9.84, 9.495, 18.108], [4.781, 10.01, 19.616], [2.347, 5.649, 15.191], [4.792, 0.676, 23.869], [10.045, 8.405, 22.107], [3.045, 8.406, 22.107], [9.814, 8.502, 15.5], [8.295, 7.293, 22.392], [2.89, 0.545, 19.897], [8.044, 7.279, 20.213], [4.794, 7.294, 22.392], [3.046, 4.629, 23.499], [9.963, 6.887, 18.012], [1.296, 5.924, 23.867], [1.057, 7.221, 20.172], [6.674, 5.67, 19.794], [7.871, 3.303, 15.698], [4.689, 2.032, 20.3], [10.373, 0.351, 16.461], [9.511, 5.727, 15.277], [8.296, 3.486, 23.924], [8.319, 1.893, 20.124], [10.042, 5.876, 21.911], [8.481, 0.589, 15.89], [8.295, 2.043, 22.399], [5.183, 7.13, 20.297], [1.294, 3.483, 23.927], [3.038, 0.627, 21.912], [6.709, 2.775, 18.023], [3.045, 5.878, 21.913], [10.041, 0.627, 21.914], [1.013, 8.328, 18.372], [4.795, 8.734, 23.92], [6.542, 0.628, 21.913], [6.326, 1.279, 19.359], [6.939, 7.676, 15.469], [1.292, 0.675, 23.871], [6.547, 5.877, 21.909], [6.548, 3.156, 22.11], [3.044, 9.881, 23.497], [5.126, 4.608, 19.119], [4.773, 6.324, 16.401], [9.004, 3.446, 17.999], [2.783, 3.926, 19.551], [8.109, 6.986, 10.767], [7.688, 10.129, 19.527], [3.611, 10.142, 13.497], [7.262, 5.544, 17.61], [6.238, 8.037, 17.882], [2.798, 3.116, 14.75], [6.096, 0.575, 14.339], [0.574, 5.057, 12.988], [3.221, 1.025, 15.314], [10.202, 1.467, 18.129], [4.514, 8.896, 15.984], [9.391, 3.649, 14.153], [0.59, 5.93, 10.426], [7.923, 9.547, 14.066], [0.928, 7.236, 14.015]]}, "structure_after_r2SCAN": {"cell_angstrom": [10.5, 10.5, 29.0], "elements": "O O O O O O O O O O Si O O Si O Si O Si Si Si O O Si O Si Si O O O O O O O O O Si Si Si Si O O O O Si Si Si Si O O O O O O Si O Si Si Si O Si Si O O O Si O O O O O O O Hf O O Hf O O O Hf Hf O Hf O Hf Hf Hf Hf O Hf O O Hf O O O Hf Hf Hf O O O O O O O O O O O O Hf Hf O Hf Hf O O O Hf O O Hf O O O O O Hf O O O O O O Hf O O Hf O O O O Hf O O Nd Nd Nd O Sr O O Nd O O O O O Nd O Sr Nd", "tags": "0000001010011001100101110011100000010111111100110101001010111010101111111112112222111122112121221122222111122212112212111111212121221221221122221111111111111111111", "positions_angstrom": [[5.554, 1.892, 6.05], [6.562, 4.452, 5.541], [10.26, 9.547, 7.487], [0.335, 1.472, 8.606], [4.855, 10.169, 7.414], [3.696, 0.195, 5.073], [2.438, 4.502, 11.53], [0.95, 10.071, 5.16], [1.246, 9.461, 12.786], [6.982, 8.707, 7.515], [5.445, 3.518, 6.344], [3.166, 7.754, 13.319], [4.604, 0.599, 11.127], [2.313, 3.588, 5.977], [0.058, 5.784, 7.753], [3.374, 7.132, 9.204], [1.885, 7.455, 16.992], [0.138, 5.9, 6.138], [1.889, 1.726, 8.209], [4.085, 7.484, 12.087], [4.656, 7.613, 8.319], [1.893, 7.425, 8.596], [5.299, 8.172, 16.218], [8.197, 3.841, 9.281], [2.177, 0.62, 5.534], [10.296, 10.442, 8.816], [3.058, 4.879, 17.057], [2.843, 1.994, 12.357], [10.441, 3.548, 10.866], [8.821, 9.131, 5.456], [3.919, 3.954, 5.886], [5.776, 3.847, 7.934], [0.394, 7.495, 5.788], [2.238, 0.575, 7.142], [6.264, 9.827, 5.274], [5.694, 9.937, 11.185], [7.304, 8.705, 5.902], [3.616, 1.954, 10.965], [0.412, 6.788, 8.966], [9.634, 0.342, 12.023], [8.782, 0.281, 9.476], [6.416, 5.678, 9.898], [3.436, 7.897, 10.64], [3.912, 4.829, 10.869], [7.601, 5.665, 5.984], [6.919, 4.729, 8.738], [8.46, 0.753, 10.992], [5.353, 8.66, 12.168], [7.612, 5.646, 7.606], [3.571, 5.538, 9.451], [9.173, 5.46, 5.537], [8.17, 2.298, 11.328], [2.057, 3.175, 7.525], [10.387, 9.056, 5.944], [0.546, 9.745, 10.116], [5.102, 0.3, 5.93], [2.766, 6.3, 16.302], [5.566, 8.991, 8.28], [9.6, 8.253, 12.061], [0.094, 9.524, 11.706], [8.799, 3.691, 10.766], [7.103, 7.134, 5.447], [4.581, 5.922, 11.91], [1.957, 2.213, 5.111], [0.85, 4.801, 11.428], [1.336, 4.87, 5.628], [6.009, 9.304, 9.761], [8.43, 4.887, 11.781], [4.536, 3.328, 10.77], [9.574, 7.623, 9.205], [2.803, 1.685, 9.564], [7.172, 10.443, 11.598], [6.368, 2.042, 15.598], [0.869, 10.373, 19.487], [1.146, 2.52, 20.059], [0.902, 7.902, 22.111], [1.491, 10.258, 16.774], [0.384, 2.576, 15.092], [7.902, 6.537, 23.586], [9.653, 5.237, 23.215], [4.405, 2.653, 22.114], [4.405, 6.534, 23.583], [9.682, 6.444, 19.573], [2.77, 2.011, 17.948], [3.485, 0.547, 16.732], [8.418, 7.267, 16.135], [6.151, 10.486, 23.213], [6.155, 5.241, 23.214], [5.482, 1.049, 17.177], [5.962, 9.261, 19.482], [6.151, 9.014, 21.821], [7.979, 5.279, 19.677], [0.902, 2.652, 22.115], [0.181, 4.973, 18.841], [0.901, 9.342, 23.636], [7.9, 1.284, 23.59], [5.277, 4.777, 16.931], [9.367, 0.87, 19.41], [9.65, 10.488, 23.214], [2.653, 3.763, 21.829], [9.653, 3.764, 21.827], [7.899, 9.343, 23.633], [4.406, 4.094, 23.64], [4.856, 3.531, 15.401], [9.533, 10.075, 17.787], [4.417, 10.574, 19.332], [2.157, 5.799, 14.908], [4.399, 1.284, 23.586], [9.653, 9.013, 21.824], [2.652, 9.015, 21.824], [9.555, 8.623, 15.224], [7.902, 7.902, 22.108], [2.482, 1.028, 19.646], [7.646, 7.904, 19.966], [4.402, 7.902, 22.109], [2.654, 5.237, 23.216], [9.536, 7.401, 17.787], [0.903, 6.533, 23.584], [0.696, 7.784, 19.859], [6.28, 6.305, 19.493], [7.619, 3.695, 15.59], [4.292, 2.606, 20.029], [10.224, 0.981, 16.265], [9.338, 5.899, 15.135], [7.903, 4.094, 23.64], [7.974, 2.471, 19.846], [9.65, 6.485, 21.628], [8.398, 1.105, 15.503], [7.903, 2.651, 22.115], [4.774, 7.749, 20.046], [0.902, 4.091, 23.643], [2.645, 1.236, 21.629], [6.325, 3.268, 17.841], [2.652, 6.486, 21.629], [9.648, 1.235, 21.63], [0.617, 8.812, 18.045], [4.402, 9.342, 23.637], [6.15, 1.236, 21.629], [5.972, 1.818, 19.174], [6.634, 8.029, 15.283], [0.899, 1.283, 23.588], [6.154, 6.486, 21.626], [6.155, 3.764, 21.826], [2.651, 10.489, 23.214], [4.79, 5.16, 18.892], [4.425, 6.738, 16.174], [8.567, 3.964, 17.879], [2.465, 4.306, 19.241], [8.133, 6.99, 10.724], [7.375, 10.68, 19.285], [3.489, 10.284, 13.471], [6.955, 5.944, 17.292], [5.898, 8.355, 17.726], [2.574, 3.426, 14.339], [5.935, 0.919, 14.122], [0.459, 5.164, 12.937], [3.084, 1.394, 15.125], [9.879, 2.071, 17.869], [4.257, 9.329, 15.836], [9.219, 3.886, 14.062], [0.598, 6.018, 10.4], [7.784, 9.853, 13.98], [0.712, 7.384, 13.96]]}, "notes_on_the_results": {"known_limit": "Where our DFT code holds a lanthanide's 4f shell in the core, it uses pslibrary's PAW files with an added f projector. That projector was set by agreement with VASP, so a repeat in VASP isn't wholly independent. "}, "run_times": ["melt and quench of 2 cells with the learned potential PET-MAD, 64 runs (163 atoms): 2,033 to 6,012 s each on 4 vCPUs (AMD EPYC, Intel Xeon).", "r²SCAN relaxation in our DFT code, 127 runs (163 atoms): 137 to 803 s each on 16 vCPUs (AMD EPYC, Intel Xeon).", "HSE06 single point in our DFT code, 4 runs (163 atoms): 498 to 912 s each on 16 vCPUs (AMD EPYC, Intel Xeon)."]}